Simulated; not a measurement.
{"formula": "Y4AuPTe2", "space_group": "P2/m", "property": "electric field gradients and quadrupole couplings", "method": {"name": "r²SCAN+rVV10", "program": "dft", "known_error": "These runs use's own PAW data, which differ from the ground state's."}, "notes": ["The gradients are for atoms at rest. Vzz is the tensor's principal value of largest size. A coupling is the size of eQVzz/h, for the isotope's tabulated quadrupole moment Q (Stone, IAEA, INDC(NDS)-0833, 2021). A site's number counts its element's sites in the structure's order.", "Spin–orbit coupling is left out, which can move the gradients at and beside Au and Te. In our tests it moved some heavy elements' by next to nothing, and Bi's in Bi₂Se₃ by over half."], "caution": "Some of these results are doubtful; see the notes after them.", "structure": {"cell": {"a": 7.376, "b": 4.123, "c": 7.39, "beta": 108.48}, "sites": [["Y", "2m", 0.2174, 0, 0.7306], ["Y", "2n", 0.2202, 0.5, 0.2466], ["Au", "1a", 0, 0, 0], ["P", "1f", 0, 0.5, 0.5], ["Te", "1e", 0.5, 0.5, 0], ["Te", "1g", 0.5, 0, 0.5]], "relaxed_in": "r²SCAN+rVV10", "starting_structure": "a calculated one from the Alexandria database"}, "values": {"sites": {"Y1": {"Vzz_1e21_V_per_m2": -0.99, "asymmetry": 0.47}, "Y2": {"Vzz_1e21_V_per_m2": 0.65, "asymmetry": 0.68}, "Au": {"Vzz_1e21_V_per_m2": -25.0, "asymmetry": 0.25, "Vzz_axis": "along c", "isotope": "197Au", "quadrupole_coupling_size_MHz": 331, "highest_NQR_line_MHz": 167}, "P": {"Vzz_1e21_V_per_m2": 0.61, "asymmetry": 0.61}, "Te1": {"Vzz_1e21_V_per_m2": -2.9, "asymmetry": 1.0}, "Te2": {"Vzz_1e21_V_per_m2": 2.75, "asymmetry": 0.33}}}, "ground_state": {"method": "r²SCAN+rVV10", "program": "dft", "energy_above_hull_meV_per_atom": 73, "magnetic_order": "none"}, "notes_on_the_results": {"notes": ["By Löwdin's projections in the DFT code, Au's d orbitals hold 9.55 electrons, and dxy + dx²−y² − (dxz + dyz)/2 − dz² is +0.02, with z along the axis of Vzz. These counts move charge from anions to cations, so they compare only between sites with like neighbours, and to about 0.03 electron. A positive imbalance makes Vzz more positive, but uneven p orbitals, which aren't counted, often outweigh it.", "The gradient at Au is less sure than the known error says. Those of linear gold(I) were 11 to 38% too small, and those of square-planar gold(III) up to 1.9 mm/s off, most of all where the measured one is near zero.", "At Y1, Y2, P, Te1 and Te2, a coarser mesh of k-points may change the gradient by up to a quarter, or by 0.04 × 10²¹ V/m² where it is small.", "Where the asymmetry is near 1, Vzz's sign and axis say little."]}, "run_times": {"this_property": ["r²SCAN+rVV10 single point with electric field gradients (8 atoms, 1,760 k-points): 39 s on 16 vCPUs (Intel Xeon).", "r²SCAN+rVV10 single point with electric field gradients on a coarser k-mesh as a check (8 atoms, 864 k-points): 2.7 min on 4 vCPUs (Intel Xeon).", "r²SCAN+rVV10 single point (8 atoms, 420 k-points): 26 s on 16 vCPUs (Intel Xeon).", "Together these used 28 vCPU-minutes."]}}